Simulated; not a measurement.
{"formula": "Tl3BiSc2Se6", "space_group": "C2/m", "property": "Bader charges", "method": {"name": "r²SCAN+rVV10, with Bader's analysis of the density", "program": "our DFT code", "known_error": "In our tests on over 100 crystals, our DFT code's and VASP's mean charges of an element differed by 0.01 e in the median, and by about 0.3 e at most, in perchlorates, where our DFT code's match a calculation with all the electrons."}, "notes": ["A Bader charge is not an oxidation state: in a salt it's usually smaller, and in an alloy it also counts how the atoms share the space.", "Our own script averages the atoms' charges, and gives any maximum of the density on a bond between two like atoms of a non-metal or metalloid to those atoms.", "The values leave out spin–orbit coupling.", "The remaining notes are on the crystal's structure and ground state.", "Without spin–orbit coupling, the gap in r²SCAN+rVV10 of a compound of Pb, Bi or Po can be far wider than the real one, as it is in PbTe and Bi₂Te₃.", "With spin–orbit coupling a gap in r²SCAN+rVV10 is usually too narrow, so it needn't be nearer the real one than the gap without."], "structure": {"cell": {"a": 7.011, "b": 12.122, "c": 7.965, "beta": 106.99}, "sites": [["Tl", "2a", 0, 0, 0], ["Tl", "4g", 0, 0.3393, 0], ["Bi", "2d", 0, 0.5, 0.5], ["Sc", "4h", 0, 0.1673, 0.5], ["Se", "4i", 0.2125, 0, 0.6986], ["Se", "8j", 0.2443, 0.3233, 0.7031]], "relaxed_in": "r²SCAN+rVV10", "starting_structure": "a calculated one from the Alexandria database"}, "values": {"mean_charges_e": {"Tl": 0.57, "Bi": 1.17, "Sc": 1.8, "Se": -1.08}, "mean_basin_volumes_Å3": {"Tl": 29.6, "Bi": 23.0, "Sc": 11.1, "Se": 31.6}}, "ground_state": {"method": "r²SCAN+rVV10", "program": "our DFT code", "energy_above_hull_meV_per_atom": 5, "magnetic_order": "none"}, "run_times": {"this_property": ["Our DFT code, r²SCAN+rVV10 single point with Bader charges (12 atoms, 135 k-points): 15 s on 16 vCPUs (Intel Xeon)."]}}